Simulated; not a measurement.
{"formula": "PtSnTe4", "space_group": "P2/m", "property": "relaxed structure and formation energy", "method": {"name": "r²SCAN+rVV10", "program": "our DFT code", "known_error": "On layered crystals in our tests, it missed measured formation enthalpies by 0.08 eV per atom and volumes by 1.9% on average. Its competing phases and elements may have used any of our builds. Put on one zero, their energies agreed within 0.13 meV per atom in nine of ten, but about one magnetic run in fifty ended in another state."}, "notes": ["A learned potential took the relaxation's first steps, and DFT finished it. No distortion of lower symmetry was looked for, except any that an order of spins or orbitals brings, so the crystal may be unstable against one.", "The values with spin–orbit coupling rest on a further run, with no atom moved. All the others leave it out. In our tests on six compounds, our DFT code and VASP differed by 0.01 eV per atom on average in the coupling's effect on the formation energy.", "The hull is built from a list of measured and predicted phases of these elements, in the same method. Most of those were relaxed by a learned potential and then loosely by DFT, which in a few left the potential's cell as it was.", "In our tests the cohesive energies of 22 transition metals missed by 0.4 eV per atom on average, and a compound carries its elements' errors in proportion.", "The states at the Fermi level are averaged over about 0.1 eV.", "A label such as Te1 counts that element's sites, in the structure's order.", "The formation energy is relative to fcc Pt, grey Sn and trigonal Te.", "Our list of phases has no other structure of this formula, so none was compared."], "values": {"formation_energy_eV_per_atom": -0.29, "energy_above_hull_meV_per_atom": 21, "cohesive_energy_eV_per_atom": 3.56, "band_gap_eV": 0.0, "states_at_fermi_level_per_eV_per_atom": 0.23, "unenhanced_sommerfeld_coefficient_mJ_per_K2_per_mol_of_atoms": 0.55, "density_g_per_cm3": 8.06, "volume_Å3_per_atom": 28.29, "magnetic_order": "none", "formation_energy_with_spin_orbit_eV_per_atom": -0.277, "band_gap_with_spin_orbit_eV": 0.0, "states_at_fermi_level_with_spin_orbit_per_eV_per_atom": 0.25, "dimensions_of_bonding": 2, "is_polar": false, "nearest_neighbours_Å": {"Pt–Te": 2.71, "Sn–Te": 2.91}, "neighbours": {"Pt": "6 Te (4 at 2.71 and 2 at 2.74 Å) [PtTe₆ octahedron, angles 82 to 98°]", "Sn": "6 Te (2 at 2.91 and 4 at 2.95 Å) [SnTe₆ octahedron, angles 83 to 97°]", "Te1": "1 Pt at 2.74 Å and 2 Sn at 2.95 Å", "Te2": "2 Pt at 2.71 Å and 1 Sn at 2.91 Å"}, "lowest_mixture_of_other_formulas": [{"formula": "PtTe2", "space_group": "P-3m1", "share_of_atoms": 0.5, "formation_energy_eV_per_atom": -0.427, "structure_is_from": "the Materials Project"}, {"formula": "Sn3Te4", "space_group": "R-3m", "share_of_atoms": 0.389, "formation_energy_eV_per_atom": -0.252, "structure_is_from": "Alexandria"}, {"formula": "Te", "share_of_atoms": 0.111}], "energy_above_that_mixture_meV_per_atom": 21}, "structure": {"cell": {"a": 5.828, "b": 4.107, "c": 7.093, "beta": 91.1}, "sites": [["Pt", "1a", 0, 0, 0], ["Sn", "1f", 0, 0.5, 0.5], ["Te", "2m", 0.2809, 0, 0.3141], ["Te", "2n", 0.2493, 0.5, 0.8601]], "relaxed_in": "r²SCAN+rVV10", "before_relaxation": {"source": "a calculated one from the Alexandria database", "space_group": "P2/m", "cell": {"a": 5.597, "b": 4.179, "c": 7.311, "beta": 90.75}, "sites": [["Pt", "1a", 0, 0, 0], ["Sn", "1f", 0, 0.5, 0.5], ["Te", "2m", 0.2916, 0, 0.3067], ["Te", "2n", 0.261, 0.5, 0.8608]]}}, "notes_on_the_results": {"notes": ["Through its 6 Te, Pt shares edges with 2 Pt and 4 Sn. Through its 6 Te, Sn shares edges with 4 Pt and 2 Sn.", "The strongest bonds, judged by their lengths, form layers, and the shortest contact between those is Te–Te at 3.50 Å.", "No lower state came from starting with parallel spins.", "Its electrons could fill whole bands, but these overlap the next by at least 0.76 eV."]}, "run_times": {"relaxation_and_ground_state": ["The learned potential PET-MAD, first guess at the structure, which DFT may not use (6 atoms): 15 s on 4 vCPUs (AMD EPYC).", "Our DFT code, r²SCAN+rVV10 single point, 4 runs (6 atoms): from 11 s (180 k-points, light settings) to 15 s (180 k-points, spin-polarised, light settings) on 4 vCPUs (AMD EPYC), summing to 53 s.", "Our DFT code, r²SCAN+rVV10 relaxation, 2 runs (6 atoms): 17 s (224 k-points, 9 steps) and 24 s (504 k-points, 8 steps) on 16 vCPUs (AMD EPYC).", "Our DFT code, r²SCAN+rVV10 single point with band energies (6 atoms, 280 k-points, bands at 372 k-points): 10 s on 16 vCPUs (AMD EPYC).", "Our DFT code, r²SCAN+rVV10 single point with density of states (6 atoms, 120 k-points, 960-point k-mesh for the density of states): 10 s on 16 vCPUs (AMD EPYC).", "Our DFT code, r²SCAN+rVV10+SOC single point with density of states (6 atoms, 120 k-points, 960-point k-mesh for the density of states): 28 s on 16 vCPUs (AMD EPYC).", "Together these used 28 vCPU-minutes."]}}